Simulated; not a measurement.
{"formula": "KSeCN", "space_group": "P2_1/c", "property": "relaxed structure and formation energy", "method": {"name": "r²SCAN+rVV10", "program": "dft", "known_error": "On compounds with a large volume per atom in our tests, it missed measured formation enthalpies by 0.06 eV per atom and volumes by 1.7% on average. Its competing phases and elements may have used one too. Put on one zero, their energies agreed within 0.13 meV per atom in nine of ten, but about one magnetic run in fifty ended in another state."}, "notes": ["A learned potential took the relaxation's first steps, and DFT finished it. No distortion of lower symmetry was looked for, except any that an order of spins or orbitals brings, so the crystal may be unstable against one.", "The hull is built from a list of measured and predicted phases of these elements, in the same method. Most of those were relaxed by a learned potential and then loosely by DFT, which in a few left the potential's cell as it was.", "Our list of phases has no other structure of this formula, so none was compared.", "The gap in r²SCAN+rVV10 is typically 20 to 30% too narrow, by our tests."], "values": {"formation_energy_eV_per_atom": -0.414, "energy_above_hull_meV_per_atom": 153, "cohesive_energy_eV_per_atom": 4.45, "band_gap_eV": 4.35, "gap_is_direct": true, "least_direct_gap_eV": 4.35, "density_g_per_cm3": 2.57, "volume_Å3_per_atom": 23.24, "magnetic_order": "none", "dimensions_of_bonding": 3, "is_polar": false, "nearest_neighbours_Å": {"C–N": 1.17, "C–Se": 1.79, "K–N": 2.79}, "neighbours": {"K": "3 N (1 at 2.79, 1 at 2.83 and 1 at 3.00 Å), 4 C at 3.07 to 3.81 Å and 4 Se at 3.36 to 3.80 Å [1 more Se at 3.93 Å]", "C": "1 N at 1.17 Å, 1 Se at 1.79 Å (N–C–Se 179°) and 2 K at 3.07 and 3.44 Å", "N": "1 C at 1.17 Å and 3 K (1 at 2.79, 1 at 2.83 and 1 at 3.00 Å)", "Se": "1 C at 1.79 Å and 4 K at 3.36 to 3.80 Å"}, "lowest_mixture_of_other_formulas": [{"formula": "K2Se2", "space_group": "P-62m", "share_of_atoms": 0.5, "formation_energy_eV_per_atom": -1.11, "structure_is_from": "the Materials Project"}, {"formula": "N2", "space_group": "P4_2/mnm", "share_of_atoms": 0.25, "formation_energy_eV_per_atom": -0.047, "structure_is_from": "the Materials Project"}, {"formula": "C", "share_of_atoms": 0.25}], "energy_above_that_mixture_meV_per_atom": 153}, "measured": ["The measured melting point is 428 K, by differential scanning calorimetry (Shlyaykher et al., Chemistry: A European Journal, 2021).", "The measured highest Raman-active phonon that isn't an LO mode is 2074 cm⁻¹, by Raman scattering (Shlyaykher et al., Chemistry: A European Journal, 2021).", "Measured: density 2.347 g/cm³."], "structure": {"cell": {"a": 4.46, "b": 7.535, "c": 11.351, "beta": 102.85}, "sites": [["K", "4e", 0.1232, 0.2003, 0.4039], ["C", "4e", 0.3447, 0.7153, 0.3807], ["N", "4e", 0.2536, 0.6673, 0.9312], ["Se", "4e", 0.4863, 0.5393, 0.3024]], "relaxed_in": "r²SCAN+rVV10", "before_relaxation": {"source": "a calculated one from the Materials Project", "space_group": "P2_1/c", "cell": {"a": 4.604, "b": 7.751, "c": 12.035, "beta": 100.34}, "sites": [["K", "4e", 0.1289, 0.1955, 0.4033], ["C", "4e", 0.3407, 0.7233, 0.3844], ["N", "4e", 0.2621, 0.664, 0.9388], ["Se", "4e", 0.4612, 0.5518, 0.3023]]}}, "notes_on_the_results": {"notes": ["The formation energy is relative to bcc K, graphite, N₂ molecules and trigonal Se.", "No moments survive from a start with parallel spins.", "The band gap is direct, at Γ."]}, "run_times": {"relaxation_and_ground_state": ["r²SCAN+rVV10 single point, 2 runs (16 atoms): 10 s (120 k-points) and 11 s (30 k-points, spin-polarised) on 16 vCPUs (AMD EPYC).", "r²SCAN+rVV10 relaxation, 2 runs (16 atoms, 30 k-points): 7 s (2 steps) and 10 s (7 steps) on 16 vCPUs (AMD EPYC).", "r²SCAN+rVV10 single point with band energies (16 atoms, 30 k-points, bands at 86 k-points): 12 s on 16 vCPUs (AMD EPYC).", "r²SCAN+rVV10 single point with band energies (16 atoms, 30 k-points, bands at 5 k-points): 9 s on 4 vCPUs (AMD EPYC).", "Together these used 14 vCPU-minutes."]}}